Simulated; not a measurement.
{"formula": "KPO3", "space_group": "Pnma", "property": "orbital make-up of the electronic states", "method": {"name": "r²SCAN, with Löwdin's projections of the states", "program": "our DFT code", "known_error": "In our tests on 61 crystals, our DFT code and VASP agreed within 0.05 eV on a centre and 1 point on a share nine times in ten, but another choice of orbitals often changes a share by 10 to 60% of itself, and typically moves a centre by 0.1 eV, or by 0.3 for an early metal's d and 0.7 for a metal's p."}, "notes": ["Our DFT code projects the states on free atoms' orbitals, made orthogonal by Löwdin's method, and our own script averages over energy, so counts and shares are approximate.", "A shell's centre is the mean energy of the middle 80% of its filled states, over all its element's atoms, and its marks are the means around their 10% and 90% points. Its count includes its share of the bonds, so a formally empty shell has one too.", "What a shell has below the lowest energy that is counted, as in the 2s bands of N, O and F, is left out, so its count can be short.", "Energies are from the valence-band top, and states are counted down to −12 eV, or −17 for K 3p. A shell may have gaps between its marks, so its centre is a mean and needn't be a level. Weight in a distant band can pull a mark far out, and the centre too.", "The shares of the highest filled and the lowest empty state are means over any states that are degenerate with them. Those within 0.3 eV can differ, since a flatter band nearby can outweigh that state.", "The remaining notes are on the crystal's structure and ground state.", "The gap in r²SCAN is typically 20 to 30% too narrow, by our tests."], "caution": "Some of these results are doubtful; see the notes after them.", "structure": {"cell": {"a": 4.451, "b": 5.832, "c": 12.434}, "sites": [["K", "4c", 0.2234, 0.25, 0.0918], ["P", "4c", 0.3286, 0.25, 0.8275], ["O", "4c", 0.1768, 0.25, 0.7094], ["O", "8d", 0.2316, 0.53, 0.384]], "relaxed_in": "r²SCAN", "starting_structure": "a calculated one from the Materials Project"}, "values": {"filled_shells": {"K 3p": {"electrons_per_atom": 6.0, "centre_eV": -10.81, "lower_mark_eV": -10.9, "upper_mark_eV": -10.7}, "P 3p": {"electrons_per_atom": 1.2, "centre_eV": -5.36, "lower_mark_eV": -10.0, "upper_mark_eV": -1.7}, "O 2p": {"electrons_per_atom": 5.0, "centre_eV": -2.62, "lower_mark_eV": -6.9, "upper_mark_eV": -0.4}}, "shares_within_0.3_eV_of_the_valence_band_top_percent": {"O 2p": 98, "the rest": 2}, "shares_within_0.3_eV_of_the_conduction_band_bottom_percent": {"O 2p": 3, "the rest": 97}, "shares_of_the_highest_filled_state_percent": {"O 2p": 99, "the rest": 1}, "shares_of_the_lowest_empty_state_percent": {"O 2p": 1, "the rest": 99}}, "ground_state": {"method": "r²SCAN", "program": "our DFT code", "energy_above_hull_meV_per_atom": 13, "magnetic_order": "none"}, "notes_on_the_results": {"notes": ["The highest energy at which K 3p holds most of the states is −10.58 eV, with no empty range between that and the next filled states.", "The rest of the states lies in shells that aren't named, such as most elements' outer s, or in no orbital, as between the atoms. At the conduction-band bottom it is so large that the named shells are a poor description. Most metals' empty p shells aren't projected on, so their neighbours' counts and shares take in part of that weight.", "The remaining notes are on the crystal's structure and ground state.", "The crystal lies 13 meV per atom above another structure of this formula, one from the Materials Project in space group P2_1/c."]}, "run_times": {"this_property": ["Our DFT code, r²SCAN single point with density of states (20 atoms, 90 k-points, 650-point k-mesh for the density of states): 33 s on 16 vCPUs (AMD EPYC)."]}}